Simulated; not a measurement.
{"formula": "Ag2ZnF4", "space_group": "Pbam", "property": "refractive index and optical absorption", "method": {"name": "r²SCAN by independent particles, moved to HSE06's gap, without excitons, local fields, phonons or spin–orbit coupling", "program": "dft", "known_error": "In our tests on 54 crystals with direct gaps over 1.2 eV, it missed the refractive index measured below the gap by 3% on average, while Abbe numbers were about a quarter too high, and absorption near the edge was often only half the measured."}, "notes": ["The onsets share the error of HSE06's gap. In our tests on 80 compounds of Cu or Ag, HSE06 missed the measured gap by 0.35 eV on average, and was usually too narrow.", "The remaining notes are on the crystal's structure and ground state.", "r²SCAN puts Cu's and Ag's filled d levels too high, so such a compound's gap is typically 1 to 2 eV too narrow, and can close."], "caution": "Some of these results are doubtful; see the notes after them.", "values": {"refractive_index_at_long_wavelengths": 1.73, "electronic_permittivity": 2.99, "refractive_index_at_589_nm": 1.76, "refractive_index_at_589_nm_by_polarisation": {"along a": 1.75, "along b": 1.76, "along c": 1.77}, "birefringence_at_long_wavelengths": 0.027, "birefringence_at_589_nm": 0.026, "abbe_number": 30, "onset_of_direct_absorption_at_1_per_μm_eV": 3.62, "onset_above_band_gap_eV": 0.95, "onset_of_direct_absorption_at_10_per_μm_eV": 4.9, "direct_absorption_at_589_nm_per_μm": 0, "efficiency_of_an_ideal_solar_cell_0.5_μm_thick_by_direct_absorption_percent": 1.0}, "structure": {"cell": {"a": 6.201, "b": 9.509, "c": 3.115}, "sites": [["Ag", "4g", 0.0485, 0.343, 0], ["Zn", "2b", 0, 0, 0.5], ["F", "4g", 0.1947, 0.0622, 0], ["F", "4h", 0.15, 0.8157, 0.5]], "relaxed_in": "r²SCAN", "starting_structure": "a calculated one from the Open Quantum Materials Database"}, "ground_state": {"method": "r²SCAN", "program": "dft", "energy_above_hull_meV_per_atom": 0, "magnetic_order": "none"}, "notes_on_the_results": {"notes": ["Every transition is moved up by 1.44 eV, which makes the least direct gap 2.81 eV, as in HSE06. The band gap in HSE06 is 2.66 eV, and without phonons nothing is absorbed between the two.", "The transition across r²SCAN's least direct gap, at Γ, is forbidden or nearly so: its Kane energy 2|p|²/m is under 0.01 eV. The first transition at that point whose mean Kane energy is 1 eV or more lies 2.75 eV higher.", "Direct absorption that is under 1 per μm, but can still matter in a thick piece, begins at the least direct gap of 2.81 eV.", "Some polarisation reaches 1 per μm at 3.54 eV, and at 3.66 eV all of them do, a spread of 0.12 eV. By axis, it is first reached at 3.66 eV along a, 3.57 eV along b and 3.54 eV along c.", "Up to 10 eV, the mean ε₂, smoothed, has a peak of 1.7 at 6.7 eV.", "Sunlight (AM1.5G) offers 4.4 mA/cm² above the band gap of 2.66 eV, of which a film 500 nm thick on a mirror, with no reflection at its front, absorbs 0.5 by direct transitions. With only the radiative loss of a perfect absorber with that gap, a film's efficiency would be 1.0%. That is as uncertain as the absorption near the edge.", "The shift exceeds the gap that it corrects, so the strength of the absorption near the edge is uncertain.", "Spin–orbit coupling, which is left out, narrows the band gap by 0.10 eV, and may move the onsets by as much. The Abbe number would be lower, with the edge so near to blue light."]}, "run_times": {"this_property": ["HSE06 single point with band energies (14 atoms, 72 k-points, bands at 4 k-points): 31 s on 16 vCPUs (AMD EPYC).", "r²SCAN single point with independent-particle optics, 2 runs (14 atoms, 135 k-points): 21 s (1 k-point for the optics, 19 empty bands) and 3.4 min (41 empty bands) on 4 vCPUs (AMD EPYC).", "Together these used 23 vCPU-minutes."]}}